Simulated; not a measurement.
{"formula": "GeAsSe", "space_group": "C2/m", "property": "point defect", "of": {"defect": "As vacancy"}, "method": {"name": "r²SCAN+rVV10 supercell at one k-point, searched from several starting structures in PBEsol, corrected for its size, and set against HSE06's band edges", "program": "VASP 6.6.1, with our DFT code for the band edges and the permittivity, and pydefect 0.10.1 for the correction", "known_error": "This sort of defect wasn't checked systematically, but donors' levels deeper than 0.1 eV were 0.4 eV from measured ones on average, and anion vacancies' 0.6 eV; formation energies were 0.5 eV off for Schottky and Frenkel pairs, nearly all in halides, and a like calculation of neutral oxygen vacancies was 0.8 eV off."}, "notes": ["Charges from +3 to −3 were calculated, in a supercell of 48 atoms whose images lie 10.2 Å apart. There, at one mean-value k-point, away from Γ, VASP relaxed 20 defect structures with PBEsol, and then, with r²SCAN+rVV10, the best at each charge that the defect held. A relaxation stops, often at its first step in the second functional, once it is predicted to gain under 4 meV more in the first or 8 meV in the second, and that gain is counted. One that runs out of steps may have up to 50 meV left. The size correction (after Kumagai and Oba) uses a static permittivity of 8.3 to 14.9 by axis."], "caution": "Some of these results are doubtful; see the notes after them.", "structure": {"cell": {"a": 11.511, "b": 3.84, "c": 6.773, "beta": 93.78}, "sites": [["Ge", "4i", 0.0514, 0, 0.2916], ["As", "4i", 0.4003, 0, 0.9192], ["Se", "4i", 0.1454, 0, 0.6151]], "relaxed_in": "r²SCAN+rVV10", "starting_structure": "a calculated one from the Alexandria database"}, "values": {"host_band_gap_eV": 1.08, "stable_charges": [1, 0, -1], "transition_levels": [{"charges": "+1/0", "above_valence_band_eV": 0.2, "below_conduction_band_eV": 0.88}, {"charges": "0/-1", "above_valence_band_eV": 0.33, "below_conduction_band_eV": 0.75}], "formation_energy_with_fermi_level_at_valence_band_top_eV": {"+1": 1.58, "0": 1.78, "-1": 2.11, "-2": 3.31, "-3": 5.11}, "formation_energy_with_fermi_level_in_mid_gap_eV": 1.57, "growth_for_these_energies": {"favours_the_defect": "most", "chemical_potentials_from_elements_at_0_K_eV": {"As": -0.06}, "in_equilibrium_with": ["the phases into which the crystal would decompose, in its place", "solid GeSe from Alexandria"]}, "opposite_growth": {"chemical_potentials_from_elements_at_0_K_eV": {"As": 0.0}, "in_equilibrium_with": ["the phases into which the crystal would decompose, in its place", "elemental As"], "adds_to_formation_energy_eV": 0.06}, "unpaired_electrons": {"+1": 0, "0": 1, "-1": 0}, "capture_of_a_carrier": {"charge_before": 0, "captures": "electron", "zero_phonon_line_eV": 0.75, "relaxation_energy_eV": 0.48, "mean_phonon_energy_meV": 14, "huang_rhys_factor": 35.4, "classical_barrier_to_nonradiative_capture_eV": 0.04, "emission_peak_if_radiative_eV": null, "emission_width_at_300_K_eV": null}}, "ground_state": {"method": "r²SCAN+rVV10", "program": "our DFT code", "energy_above_hull_meV_per_atom": 59, "magnetic_order": "none"}, "notes_on_the_results": {"notes": ["Aligned by the mean electrostatic potential, HSE06's valence-band top lies 0.22 eV below r²SCAN+rVV10's, and its conduction-band bottom 0.20 eV above r²SCAN+rVV10's, whose gap is 0.66 eV with the supercell's settings. Unless it is said below, a deep level stays put while those edges move, so its depth changes by that edge's shift.", "At a charge of +1, its 2 nearest Ge (at first 2.48 Å away) move about 0.05 Å inwards, and its nearest As (at first 2.48 Å away) moves about 0.5 Å inwards. At a charge of 0, with one unpaired electron and 70% of the atoms' spin on two As, one Ge and one Se, its 2 nearest Ge (at first 2.48 Å away) move about 0.15 Å inwards, and its nearest As (at first 2.48 Å away) moves about 0.2 Å inwards. At a charge of −1, its 2 nearest Ge (at first 2.48 Å away) move about 0.4 Å inwards, and its nearest As (at first 2.48 Å away) moves about 0.15 Å outwards.", "These energies put the crystal 36 meV per atom above its competing phases of other formulas, so it is taken as level with them, which narrows the chemical potentials' range or fixes them.", "At a charge of 0 the defect can capture an electron from the conduction-band bottom, which frees 0.75 eV. The atoms then move, by 10.9 amu^½ Å in mass-weighted distance, and give 0.48 eV to phonons, so the emission peaks at 0.26 eV. Of that relaxation, 0.04 eV is the correction for the cell's size, mostly for the ions' polarisation beyond it. The motion and its forces are only those within the cell. By the forces that set off that motion, the phonons' mean energy is 14 meV, and so the Huang–Rhys factor is 35. That makes the band 0.19 eV wide at half its height in the cold, and 0.38 eV at 300 K. The two states' parabolas cross 0.04 eV up, which is the classical barrier to capture without light. Any error in HSE06's gap passes into these energies. Stiff modes rule the phonons' mean energy, so the Huang–Rhys factor is a lower bound. By these energies so much of what the capture frees goes to phonons that it would hardly give light, so its peak and width are only for information. In our tests in GaN, this method's emission peaks were 0.15 to 0.9 eV too low.", "At a charge of −3, where it isn't stable, the last carriers may be the band's own, which only so small a cell holds near the defect. The size correction reaches 1.6 eV, so the energy at a charge of −3 is less sure. The level (+1/0) lies inside r²SCAN's own valence band, and would leave the gap if it moved with that edge to HSE06's. The charge 0 is stable by only 0.07 eV, which is within this method's error, so it may not be stable at all.", "The remaining notes are on the crystal's structure and ground state.", "The crystal lies 59 meV per atom above another structure of this formula, a measured one (COD 1524563) in space group Pnna.", "At its size, the gap in r²SCAN+rVV10 is typically 20 to 40% too narrow, by our tests, and can be under half the real one."]}, "run_times": {"this_property": ["Our DFT code, r²SCAN single point, 2 runs (6 atoms): 5 s (60 k-points) and 12 s (288 k-points) on 4 vCPUs (AMD EPYC).", "Our DFT code, r²SCAN single point with band energies (6 atoms, 162 k-points, bands at 235 k-points): 8 s on 16 vCPUs (AMD EPYC).", "Our DFT code, r²SCAN single point with band energies, 3 runs (6 atoms): from 8 s (162 k-points, bands at 15 k-points) to 12 s (162 k-points, bands at 50 k-points) on 4 vCPUs (AMD EPYC), summing to 30 s.", "Our DFT code, HSE06 single point with band energies (6 atoms, 108 k-points, bands at 6 k-points): 99 s on 16 vCPUs (AMD EPYC).", "Our DFT code, r²SCAN DFPT Γ-point phonons, permittivity and Born charges with their ground state (6 atoms, 288 k-points, further k-points of its own for the field's response): 87 s on 16 vCPUs (AMD EPYC).", "pydefect, finite-size charge corrections, 23 runs: 2 to 3 s each on 4 vCPUs (AMD EPYC), summing to 61 s.", "Its runs, timed or not, include those on the perfect crystal, and any on an element, but not those behind its hull of competing phases."]}}